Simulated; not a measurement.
{"formula": "Sr6CuRu2O12", "space_group": "C2/m", "property": "electronic permittivity and Born charges", "method": {"name": "HSE06 perturbation theory, with the ions held, on the structure from r²SCAN, in its magnetic order", "program": "dft", "known_error": "In our tests of HSE06 on 15 magnetic insulators, beside four in which it gave no value or didn't finish, the electronic permittivity was typically 6% from the measured one, and no crystal's mean error was much over 10%, except in two compounds of Eu, whose values were 20 and 51% too high, but no tested crystal had a moment on a 4d or 5d metal."}, "notes": ["The indices and the reflectance, at normal incidence, hold well below the gap and above the vibrations, and the polarisability is by Clausius and Mossotti's relation. A single permittivity is a mean over directions, and the single index and the reflectance follow from the mean electronic permittivity. The principal indices are listed lowest first, and the birefringence is their spread.", "Tensors have x along a and y in the plane of a and b, and a Born tensor is that of the atom at its site's listed position, with a row for each direction of the field. An element's sites are numbered in the structure's order.", "The structure's stability wasn't tested in HSE06.", "The remaining notes are on the crystal's structure and ground state.", "r²SCAN can choose the wrong magnetic order, or give one to a crystal that really has none."], "caution": "Some of these results are doubtful; see the notes after them.", "values": {"electronic_permittivity": 4.93, "refractive_index": 2.22, "principal_refractive_indices": [2.139, 2.25, 2.267], "birefringence": 0.128, "reflectance_below_the_gap": 0.143, "electronic_polarisability_Å3_per_formula_unit": 39.2, "electronic_permittivity_tensor": [[5.06, 0, 0], [0, 5.14, 0], [0, 0, 4.58]], "born_charges_e": [{"site": "Sr1", "mean": 2.44, "tensor": [[2.15, 0, 0.31], [0, 2.53, 0], [0.09, 0, 2.64]]}, {"site": "Sr2", "mean": 2.54, "tensor": [[2.18, 0, -0.36], [0, 2.61, 0], [-0.1, 0, 2.82]]}, {"site": "Sr3", "mean": 2.61, "tensor": [[2.94, 0, 0.04], [0, 2.07, 0], [0.02, 0, 2.82]]}, {"site": "Cu", "mean": 2.52, "tensor": [[2.78, 0, 0.03], [0, 2.63, 0], [0, 0, 2.16]]}, {"site": "Ru", "mean": 6.2, "tensor": [[6.52, 0, -0.02], [0, 6.97, 0], [-0.02, 0, 5.11]]}, {"site": "O1", "mean": -2.96, "tensor": [[-3.65, 2.29, 0], [2.56, -4.07, 0.02], [0, 0.01, -1.16]]}, {"site": "O2", "mean": -2.52, "tensor": [[-2.39, 0, -0.05], [0, -2.2, 0], [0, 0, -2.96]]}, {"site": "O3", "mean": -2.44, "tensor": [[-1.66, 0, 0.13], [0, -1.74, 0], [0.03, 0, -3.91]]}, {"site": "O4", "mean": -2.43, "tensor": [[-1.65, 0, -0.07], [0, -1.76, 0], [-0.03, 0, -3.89]]}, {"site": "O5", "mean": -2.35, "tensor": [[-2.91, -1.1, 0], [-1.09, -2.86, 0.02], [0.01, 0.01, -1.28]]}]}, "structure": {"cell": {"a": 16.701, "b": 5.567, "c": 6.819, "beta": 114.04}, "sites": [["Sr", "4i", 0.113, 0, 0.709], ["Sr", "4i", 0.2083, 0, 0.2877], ["Sr", "4i", 0.4522, 0, 0.7166], ["Cu", "2a", 0, 0, 0], ["Ru", "4i", 0.3334, 0, 0.0013], ["O", "4e", 0.25, 0.25, 0], ["O", "4i", 0.0536, 0, 0.3208], ["O", "4i", 0.2791, 0, 0.6807], ["O", "4i", 0.3854, 0, 0.3205], ["O", "8j", 0.0873, 0.2601, -0.0005]], "relaxed_in": "r²SCAN", "starting_structure": "a guess, made by putting other elements into another crystal's structure, and relaxing or resizing it with learned potentials"}, "ground_state": {"method": "r²SCAN", "program": "dft", "energy_above_hull_meV_per_atom": 0, "magnetic_order": "antiferromagnetic"}, "notes_on_the_results": {"notes": ["Where the gap without exact exchange is narrow or closed, as it is here, HSE06's electronic permittivity can be far off.", "The remaining notes are on the crystal's structure and ground state.", "Without a U, the gap in r²SCAN of a compound with moments on an open d shell can be several times too narrow.", "The ground state leaves out spin–orbit coupling, which is strong on Ru, and can change or remove the moments, and with them the order and any gap."]}, "run_times": {"this_property": ["HSE06 single point (42 atoms, 24 k-points, spin-polarised): 62 s on 16 vCPUs (AMD EPYC).", "HSE06 DFPT permittivity and Born charges with their ground state (42 atoms, 24 k-points, further k-points of its own for the field's response, spin-polarised): 18 min on 32 vCPUs (AMD EPYC).", "Together these used 9.9 vCPU-hours."]}}